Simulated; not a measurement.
{"formula": "La8Ir3PtTe4", "space_group": "R-3m", "property": "plasma frequency and Fermi velocity", "method": {"name": "r²SCAN+rVV10", "program": "The DFT code and BoltzTraP2 26.3.1", "known_error": "In our tests on 28 metals, its plasma frequencies missed the measured ones by 13% in the median and were mostly too high, most of all in the magnets Fe and FeSn, at 1.7 and 2.6 times the measured."}, "notes": ["BoltzTraP2 interpolated the bands from 344 irreducible k-points. The sums over the Fermi surface are at 300 K, without spin–orbit coupling. The plasma frequency is Drude's, unscreened. All electrons are taken to have one mean free path λ, which isn't calculated. Correlations that make electrons heavier are left out."], "values": {"plasma_frequency_eV": 3.37, "rms_fermi_velocity_1e5_m_per_s": 4.04, "resistivity_times_mean_free_path_1e-16_ohm_m2": 18.9, "lowest_plasma_frequency_eV": 3.29, "highest_plasma_frequency_eV": 3.52, "resistivity_times_mean_free_path_along_best_axis_1e-16_ohm_m2": 16.1, "resistivity_times_mean_free_path_along_worst_axis_1e-16_ohm_m2": 20.7}, "structure": {"cell": {"a": 8.561, "c": 22.777}, "sites": [["La", "6c", 0, 0, 0.2365], ["La", "18h", 0.1632, 0.8368, 0.0965], ["Ir", "9d", 0.5, 0, 0.5], ["Pt", "3b", 0, 0, 0.5], ["Te", "3a", 0, 0, 0], ["Te", "9e", 0.5, 0, 0]], "relaxed_in": "r²SCAN+rVV10", "starting_structure": "a calculated one from the Alexandria database"}, "ground_state": {"method": "r²SCAN+rVV10", "program": "dft", "energy_above_hull_meV_per_atom": 25, "magnetic_order": "none"}, "notes_on_the_results": {"notes": ["The plasma frequency is 3.29 eV in the ab plane and 3.52 along c, with a root mean square of 3.37. On their own k-mesh, these sums have 0.80 states per eV and atom at the Fermi level.", "The resistivity times λ is 20.7 × 10⁻¹⁶ Ω m² in the ab plane and 16.1 along c, with a harmonic mean of 18.9."]}, "run_times": {"this_property": ["r²SCAN+rVV10 single point with band energies, 7 runs (16 atoms, 100 k-points): from 19 s (bands at 28 k-points) to 86 s (bands at 320 k-points) on 16 vCPUs (Intel Xeon), summing to 6.3 min.", "BoltzTraP2, band interpolation and Boltzmann transport, 4 runs (16 atoms, 7 bands): from 3 s (28 irreducible k-points) to 3 s (344 irreducible k-points) on 4 vCPUs (Intel Xeon), summing to 12 s.", "Together these used 1.7 vCPU-hours."]}}